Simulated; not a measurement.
{"formula": "NaSb", "space_group": "P2_1/c", "property": "relaxed structure and ground state", "method": {"name": "PBE", "program": "dft", "in_general": "The crystal is relaxed with density functional theory in a plane-wave PAW code, using PBE, a GGA functional, with spin. DFT starts from a learned potential's guess (PET-MAD or PET-OMat) where that lies near the starting structure, and from the starting structure too where the guess goes far. A few collinear magnetic orders are tried wherever a moment survives, and the relaxation keeps the starting symmetry unless such an order lowers it. All this is at 0 K, for perfectly ordered crystals, without zero-point energy, spin–orbit coupling, a Hubbard U or long-range dispersion forces."}, "structure": {"cell": {"a": 6.816, "b": 6.413, "c": 12.562, "beta": 117.38}, "sites": [["Na", "4e", 0.2298, 0.0975, 0.3261], ["Na", "4e", 0.2329, 0.6639, 0.5416], ["Sb", "4e", 0.2902, 0.1621, 0.6039], ["Sb", "4e", 0.3075, 0.5947, 0.2974]], "relaxed_in": "PBE", "starting_structure": "a measured one from the Crystallography Open Database", "before_relaxation": {"space_group": "P2_1/c", "cell": {"a": 6.8, "b": 6.34, "c": 12.48, "beta": 117.6}, "sites": [["Na", "4e", 0.2108, 0.1108, 0.3251], ["Na", "4e", 0.2179, 0.6725, 0.5409], ["Sb", "4e", 0.2932, 0.1599, 0.6051], ["Sb", "4e", 0.3076, 0.6006, 0.2954]]}}, "values": {"volume_Å3_per_atom": 30.47, "density_g_per_cm3": 3.94, "formation_energy_eV_per_atom": -0.335, "band_gap_eV": 0.38, "least_direct_gap_eV": 0.59, "magnetic_order": "none"}, "measured": ["Measured at an unlisted temperature: a = 6.800 Å, b = 6.340 Å, c = 12.480 Å and β = 117.60° (Wyckoff, Crystal Structures, volume 1, 1963; COD 9008950). The relaxed volume is 2.3% larger. In the measured cell, the relaxed fractional coordinates put every atom within 0.15 Å of its measured place."], "notes_on_the_results": {"notes": ["Relaxed NaSb: space group P2_1/c, 16 atoms in the primitive cell, 30.47 Å³ per atom, 3.94 g/cm³", "Neighbours: Na1 has 6 Sb at 3.26 to 3.41 Å and 3 Na (1 at 3.59, 1 at 3.87 and 1 at 3.96 Å). Na2 has 6 Sb at 3.27 to 3.39 Å and 4 Na at 3.54 to 3.96 Å. Sb1 has 2 Sb at 2.89 Å (106° apart) and 6 Na at 3.27 to 3.41 Å. Sb2 has 2 Sb at 2.89 Å (109° apart) and 6 Na at 3.26 to 3.39 Å.", "DFT ends in this structure both from the starting structure and from a learned potential's guess.", "Formation energy: −0.335 eV per atom, from bcc Na (space group Im-3m) and rhombohedral Sb (space group R-3m).", "Magnetism: no moments survive from a start with parallel spins.", "Band gap (PBE): 0.38 eV, indirect, from a point near k = (0.48, 0.39, 0.01) to a point near k = (0.28, 0, −0.05). The least direct gap is 0.59 eV, at a point near k = (0.26, 0.01, 0.04). Here k is in the reciprocal axes of the conventional cell."]}, "run_times": {"this_calculation": ["PBE single point, 3 runs (16 atoms): from 24 s (90 k-points) to 41 s (24 k-points, spin-polarised) on 4 vCPUs (AMD EPYC), summing to 1.7 min.", "PBE relaxation (16 atoms, 48 k-points, 7 steps): 12 s on 16 vCPUs (Intel Xeon).", "PBE relaxation (16 atoms, 18 k-points, 4 steps): 21 s on 4 vCPUs (AMD EPYC).", "PBE single point with band energies, 3 runs (16 atoms, 48 k-points): from 13 s (bands at 48 k-points) to 24 s (bands at 61 k-points) on 16 vCPUs (Intel Xeon), summing to 53 s.", "PBE single point with band energies (16 atoms, 48 k-points, bands at 10 k-points): 16 s on 4 vCPUs (AMD EPYC).", "Together these used 27 vCPU-minutes."]}}